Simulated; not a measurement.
{"formula": "Fr3Mn2Cl8", "space_group": "C2/m", "property": "Bader charges", "method": {"name": "r²SCAN+U+rVV10 (U = 1.7 eV on Mn), with Bader's analysis of the density", "program": "our DFT code", "known_error": "In our tests on over 100 crystals, our DFT code's and VASP's mean charges of an element differed by 0.01 e in the median, and by about 0.3 e at most, in perchlorates, where our DFT code's match a calculation with all the electrons."}, "notes": ["A Bader charge is not an oxidation state: in a salt it's usually smaller, and in an alloy it also counts how the atoms share the space.", "Our own script averages the atoms' charges, and gives any maximum of the density on a bond between two like atoms of a non-metal or metalloid to those atoms.", "Electrons between the atoms, as in an electride, count as an atom's unless the density has a maximum there.", "The values leave out spin–orbit coupling.", "The remaining notes are on the crystal's structure and ground state.", "Nearly all the compounds of Fr from which the hull is built are copies of like elements' compounds, so a missing competing phase is likelier than usual.", "r²SCAN+U+rVV10 can choose the wrong magnetic order, or give one to a crystal that really has none."], "caution": "The crystal's structure or ground state is in some doubt; see the notes after the results.", "values": {"mean_charges_e": {"Fr": 0.89, "Mn": 1.47, "Cl": -0.7}, "mean_basin_volumes_Å3": {"Fr": 42.2, "Mn": 13.0, "Cl": 35.1}}, "structure": {"cell": {"a": 12.249, "b": 7.388, "c": 10.65, "beta": 115.9}, "sites": [["Fr", "2a", 0, 0, 0], ["Fr", "4i", 0.2065, 0, 0.6214], ["Mn", "4i", 0.406, 0, 0.2228], ["Cl", "4i", 0.2792, 0, 0.3291], ["Cl", "4i", 0.3319, 0, 0.9842], ["Cl", "8j", 0.0163, 0.2374, 0.3005]], "relaxed_in": "r²SCAN+U+rVV10 (U = 1.7 eV on Mn)", "starting_structure": "a guess, made by putting other elements into another crystal's structure, with its cell estimated from like compounds, by learned potentials and a fit to DFT's volumes"}, "ground_state": {"method": "r²SCAN+U+rVV10", "program": "our DFT code", "energy_above_hull_meV_per_atom": 82, "magnetic_order": "ferromagnetic", "kind_of_order_is_decided_in_this_method": false}, "notes_on_the_results": {"notes": ["The remaining notes are on the crystal's structure and ground state.", "The crystal's relaxation began in space group R-3m with 13 atoms in the primitive cell, and didn't keep that symmetry.", "The magnetic order is undecided, since the lowest states are too close to rank with confidence.", "The crystal comes out as a metal with its U, which suits insulators: a U favours moments, and an order of charges or orbitals that would open a gap can be missed."]}, "run_times": {"this_property": ["Our DFT code, r²SCAN+U+rVV10 single point with Bader charges (13 atoms, 216 k-points, spin-polarised): 99 s on 16 vCPUs (Intel Xeon)."]}}